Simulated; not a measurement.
{"formula": "Na2Zn3(SeO3)4", "space_group": "C2/c", "property": "relaxed structure and ground state", "method": {"name": "rev-vdW-DF2", "program": "VASP 6.6.1", "in_general": "The crystal is relaxed with density functional theory in VASP, a plane-wave PAW code, using rev-vdW-DF2, a nonlocal van der Waals functional, with spin. DFT starts from a learned potential's guess (PET-MAD or PET-OMat) where that lies near the starting structure, and from the starting structure too where the guess goes far. A few collinear magnetic orders are tried wherever a moment survives, and the relaxation keeps the starting symmetry unless such an order lowers it. All this is at 0 K, for perfectly ordered crystals, without zero-point energy, spin–orbit coupling or a Hubbard U. VASP gives the energies, forces and stresses, and our own optimiser moves the atoms and the cell, with the stress corrected for the finite cutoff."}, "structure": {"cell": {"a": 12.172, "b": 6.691, "c": 14.764, "beta": 90.53}, "sites": [["Na", "8f", 0.1263, 0.139, 0.4637], ["Zn", "4e", 0, 0.2326, 0.25], ["Zn", "8f", 0.009, 0.31, 0.8686], ["Se", "8f", 0.1419, 0.3255, 0.0682], ["Se", "8f", 0.1856, 0.1008, 0.7336], ["O", "8f", 0.031, 0.4029, 0.1406], ["O", "8f", 0.0653, 0.2044, 0.9855], ["O", "8f", 0.1006, 0.0891, 0.6388], ["O", "8f", 0.1326, 0.3109, 0.7851], ["O", "8f", 0.1308, 0.0943, 0.2979], ["O", "8f", 0.1789, 0.4557, 0.5221]], "relaxed_in": "rev-vdW-DF2", "starting_structure": "a measured one from the Crystallography Open Database", "before_relaxation": {"space_group": "C2/c", "cell": {"a": 12.141, "b": 6.731, "c": 14.552, "beta": 90.17}, "sites": [["Na", "8f", 0.1274, 0.1345, 0.463], ["Zn", "4e", 0, 0.2201, 0.25], ["Zn", "8f", 0.005, 0.3173, 0.8678], ["Se", "8f", 0.1392, 0.3296, 0.0681], ["Se", "8f", 0.1821, 0.1061, 0.7315], ["O", "8f", 0.0286, 0.393, 0.1397], ["O", "8f", 0.0703, 0.2133, 0.9828], ["O", "8f", 0.1, 0.0855, 0.6373], ["O", "8f", 0.1248, 0.3113, 0.7776], ["O", "8f", 0.1312, 0.0825, 0.2971], ["O", "8f", 0.1694, 0.4487, 0.5275]]}}, "values": {"volume_Å3_per_atom": 14.31, "density_g_per_cm3": 4.14, "formation_energy_eV_per_atom": -1.277, "band_gap_eV": 3.55, "least_direct_gap_eV": 3.61, "magnetic_order": "none"}, "measured": ["Measured at 293 K: a = 12.141 Å, b = 6.731 Å, c = 14.552 Å and β = 90.17° (Lü et al., Journal of Solid State Chemistry, 2016; COD 1560651). The relaxed volume is 1.1% larger. In the measured cell, the relaxed fractional coordinates put every atom within 0.15 Å of its measured place."], "notes_on_the_results": {"notes": ["Relaxed Na₂Zn₃(SeO₃)₄: space group C2/c, 42 atoms in the primitive cell, 14.31 Å³ per atom, 4.14 g/cm³", "Neighbours: Na has 7 O (6 at 2.37 to 2.63 and 1 at 3.02 Å) [1 more O at 3.49 Å]. Zn1 and Zn2 have 4 O at 1.95 to 2.01 Å [ZnO₄, with angles of 91 to 124°]. Se1 and Se2 have 3 O at 1.68 to 1.81 Å [SeO₃ trigonal pyramid]. O1 has 1 Se at 1.81 Å, 2 Zn at 1.99 and 2.01 Å and 1 Na at 3.02 Å. O2 has 1 Se at 1.73 Å, 1 Zn at 1.98 Å (Se–O–Zn 129°) and 2 Na at 2.44 and 2.49 Å. O3 and O5 have 1 Se at 1.73 to 1.75 Å, 1 Zn at 1.97 to 1.99 Å (Se–O–Zn 114 to 118°) and 1 Na at 2.47 to 2.63 Å. O4 has 1 Se at 1.73 Å and 1 Zn at 1.95 Å (Se–O–Zn 125°). O6 has 1 Se at 1.68 Å and 2 Na at 2.37 and 2.46 Å. The shortest Na–Zn distance is 3.20 Å, Zn–Zn 3.51 Å and Na–Na 3.52 Å.", "Formation energy: −1.277 eV per atom, from bcc Na (space group Im-3m), hcp Zn (space group P6_3/mmc), trigonal Se (space group P3_121) and O₂ molecules.", "Magnetism: no moments survive from a start with parallel spins.", "Band gap (rev-vdW-DF2): 3.55 eV, indirect, from the zone-boundary point k = (1, 0, 0) to a point near k = (0.17, 0, −0.17). The least direct gap is 3.61 eV, at a point near k = (0.88, 0, −0.3). Here k is in the reciprocal axes of the conventional cell."]}, "run_times": {"this_calculation": ["The learned potential PET-MAD, first guess at the structure, which DFT may not use (42 atoms): 13 s on 4 vCPUs (Intel Xeon).", "VASP, rev-vdW-DF2 single point, 2 runs (42 atoms): 3.0 min (9 k-points, spin-polarised, light settings) and 5.2 min (50 k-points) on 32 vCPUs (AMD EPYC).", "The learned potential PET-OMat, finite-difference Hessian to precondition DFT's relaxation (42 atoms): 13 s on 4 vCPUs (Intel Xeon).", "VASP, rev-vdW-DF2 relaxation (42 atoms, 9 k-points, 5 steps): 7.3 min on 32 vCPUs (AMD EPYC).", "VASP, rev-vdW-DF2 single point with band energies (42 atoms, 16 k-points, bands at 104 k-points): 16 min on 32 vCPUs (AMD EPYC).", "Together these used 17 vCPU-hours."]}}